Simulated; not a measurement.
{"formula": "InAsS3", "space_group": "Cmc2_1", "property": "point defect", "of": {"defect": "N on S's site", "site": ["S", "4a", 0, 0.0803, 0.3419]}, "method": {"name": "HSE06 supercell at one k-point, with the atoms held where r²SCAN+rVV10 left them after a search in PBEsol, and corrected for its size", "program": "VASP 6.6.1, with our DFT code for the band gap and the permittivities, and pydefect 0.10.1 for the correction"}, "notes": ["Only the nearest neighbours are listed, so longer bonds may be left out.", "The remaining notes are on the crystal's structure and ground state.", "The gap in r²SCAN+rVV10 is typically 20 to 30% too narrow, by our tests."], "caution": "Some of these results are doubtful; see the notes after them.", "structure": {"cell": {"a": 3.692, "b": 18.704, "c": 6.313}, "sites": [["In", "4a", 0, 0.164, 0], ["As", "4a", 0, 0.3546, 0.001], ["S", "4a", 0, 0.0803, 0.3419], ["S", "4a", 0, 0.2505, 0.6501], ["S", "4a", 0, 0.4137, 0.3225]], "relaxed_in": "r²SCAN+rVV10", "starting_structure": "a calculated one from the Alexandria database"}, "values": {"host_band_gap_eV": 1.5, "stable_charges": [1, -1], "further_charges_may_be_stable": true, "transition_levels": [{"charges": "+1/-1", "above_valence_band_eV": 0.08, "below_conduction_band_eV": 1.42}]}, "ground_state": {"method": "r²SCAN+rVV10", "program": "our DFT code", "energy_above_hull_meV_per_atom": 40, "magnetic_order": "none"}, "notes_on_the_results": {"notes": ["Charges from +1 to −1 were calculated, in a supercell of 50 atoms whose images lie 9.7 Å apart. There, at one mean-value k-point, away from Γ, VASP relaxed twelve defect structures with PBEsol, and then, with r²SCAN+rVV10, the best at each charge that the defect held. A relaxation stops, often at its first step in the second functional, once it is predicted to gain under 4 meV more in the first or 8 meV in the second, and that gain is counted. One that runs out of steps may have up to 50 meV left. The size correction (after Kumagai and Oba) uses a static permittivity of 8 to 96 by axis. Of three sites it is on the one that is lowest at a charge of −1, by 0.03 and 0.52 eV in PBEsol. Its other charges were started only there, and on another site its levels may differ.", "VASP then ran HSE06 on three of the defect's structures and on the perfect cell, with the atoms held. Those are the states that were stable in r²SCAN or might become so, and the hybrid hasn't tested any other charge. The valence-band top is the perfect cell's highest level, moved by r²SCAN's step from its k-point to the true top, and the gap of 1.5 eV is HSE06's by our DFT code.", "As the Fermi level rises through the gap, the defect's charge goes from +1 to −1. (+1/−1) lies 0.08 eV above the valence-band top and 1.42 eV below the conduction-band bottom. It takes more than one electron at once, but there the charge 0 lies 0.06 eV higher by a hydrogen-like estimate, so near that a negative U isn't shown.", "Counting from the valence-band top, the study from r²SCAN+rVV10's energies, in the same gap, has (0/−1) shallow, about 0.013 eV from the valence-band top by a hydrogen-like model.", "At a charge of −1, it has 2 As at 1.84 to 1.92 Å and 1 In at 2.31 Å, where S had 2 As at 2.43 Å and 1 In at 2.67 Å, and lies 0.6 Å off the site. At a charge of +1, it has 1 S at 1.77 Å and 2 As at 1.90 to 1.96 Å, where S had 2 As at 2.43 Å and 1 In at 2.67 Å (of which 1 In is now 4.29 Å away), and lies 1.5 Å off the site, and one As atom has moved 1.1 Å towards the defect's site.", "In HSE06 some of the charge is in a band at a charge of 0, so that state is left out.", "A charge of 0 came out stable in r²SCAN, and here its energy is only an estimate, so the level that skips it may be false.", "The level (+1/−1) lies so near the valence-band top that the charge +1 may not be stable."], "on_the_method": {"known_error": "Only two deep acceptors' levels were checked, which were 0.06 and 0.13 eV deeper than measured."}}, "run_times": {"this_property": ["Our DFT code, r²SCAN single point, 2 runs (10 atoms): 10 s (40 k-points) and 15 s (200 k-points) on 4 vCPUs (AMD EPYC).", "Our DFT code, r²SCAN single point with band energies, 3 runs (10 atoms, 40 k-points): from 10 s (bands at 8 k-points) to 21 s (bands at 63 k-points) on 4 vCPUs (AMD EPYC), summing to 45 s.", "Our DFT code, HSE06 single point with band energies (10 atoms, 100 k-points, bands at 2 k-points): 2.2 min on 16 vCPUs (Intel Xeon).", "Our DFT code, r²SCAN single point with band energies (10 atoms, 135 k-points, bands at 4 k-points): 17 s on 4 vCPUs (Intel Xeon).", "Our DFT code, r²SCAN DFPT Γ-point phonons, permittivity and Born charges with their ground state (10 atoms, 60 k-points, 240-point k-mesh for the density and further k-points of its own for the field's response): 67 s on 16 vCPUs (Intel Xeon).", "pydefect, finite-size charge corrections, 13 runs: 2 to 4 s each on 4 vCPUs (Intel Xeon), summing to 34 s.", "Its runs, timed or not, include those on the perfect crystal, and the semilocal search for the defect's structures."]}}